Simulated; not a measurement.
{"formula": "Li3PmTb2S6", "space_group": "C2/m", "property": "orbital make-up of the electronic states", "method": {"name": "r²SCAN, with Löwdin's projections of the states", "program": "our DFT code", "known_error": "In our tests on 61 crystals, our DFT code and VASP agreed within 0.05 eV on a centre and 1 point on a share nine times in ten, but another choice of orbitals often changes a share by 10 to 60% of itself, and typically moves a centre by 0.1 eV, or by 0.3 for an early metal's d and 0.7 for a metal's p."}, "notes": ["Our DFT code projects the states on free atoms' orbitals, made orthogonal by Löwdin's method, and our own script averages over energy, so counts and shares are approximate.", "A shell's centre is the mean energy of the middle 80% of its filled states, over all its element's atoms, and its marks are the means around their 10% and 90% points. Its count includes its share of the bonds, so a formally empty shell has one too.", "Energies are from the valence-band top, and states are counted down to −17 eV. A shell may have gaps between its marks, so its centre is a mean and needn't be a level. Weight in a distant band can pull a mark far out, and the centre too.", "The shares of the highest filled and the lowest empty state are means over any states that are degenerate with them. Those within 0.3 eV can differ, since a flatter band nearby can outweigh that state.", "The rest of the states lies in shells that aren't named, such as most elements' outer s, or in no orbital, as between the atoms. Most metals' empty p shells aren't projected on, so their neighbours' counts and shares take in part of that weight.", "The d shells of Pm and Tb are wide enough to take in part of the neighbours' states, so their weight in the filled states can be too high.", "The remaining notes are on the crystal's structure and ground state.", "Pm and Tb are calculated as trivalent, with their 4f electrons held in the core, so those moments and levels are left out. Their PAW files are pslibrary's, regenerated with an added f projector that was set by agreement with VASP.", "The gap in r²SCAN is usually too narrow, but the 4f levels that are left out, above all Pr's and Tb's, can really lie inside a wide gap, and make the real one narrower still."], "values": {"filled_shells": {"Pm 5d": {"electrons_per_atom": 1.8, "centre_eV": null, "lower_mark_eV": null, "upper_mark_eV": -1.1}, "Tb 5d": {"electrons_per_atom": 1.8, "centre_eV": null, "lower_mark_eV": null, "upper_mark_eV": -1.2}, "S 3p": {"electrons_per_atom": 4.9, "centre_eV": -1.73, "lower_mark_eV": -3.0, "upper_mark_eV": -0.6}}, "shares_within_0.3_eV_of_the_valence_band_top_percent": {"S 3p": 96, "Tb 5d": 1, "Pm 5d": 1, "the rest": 2}, "shares_within_0.3_eV_of_the_conduction_band_bottom_percent": {"Tb 5d": 50, "Pm 5d": 31, "S 3p": 10, "the rest": 9}, "shares_of_the_highest_filled_state_percent": {"S 3p": 97, "the rest": 3}, "shares_of_the_lowest_empty_state_percent": {"Tb 5d": 51, "Pm 5d": 31, "S 3p": 9, "the rest": 9}}, "structure": {"cell": {"a": 6.857, "b": 11.881, "c": 6.597, "beta": 110.22}, "sites": [["Li", "2a", 0, 0, 0], ["Li", "4g", 0, 0.3296, 0], ["Pm", "2d", 0, 0.5, 0.5], ["Tb", "4h", 0, 0.1664, 0.5], ["S", "4i", 0.2443, 0, 0.7524], ["S", "8j", 0.2467, 0.1698, 0.2486]], "relaxed_in": "r²SCAN", "starting_structure": "a calculated one from the Alexandria database"}, "ground_state": {"method": "r²SCAN", "program": "our DFT code", "energy_above_hull_meV_per_atom": 3, "magnetic_order_without_4f_moments": "none"}, "notes_on_the_results": {"notes": ["Part of Pm 5d lies far down, among the s bands, which pull its lower mark down to −11.1 eV, and can pull its centre too, which comes out at −3.05 eV, so neither is given as a value.", "Part of Tb 5d lies far down, among the s bands, which pull its lower mark down to −11.4 eV, and can pull its centre too, which comes out at −3.12 eV, so neither is given as a value."]}, "run_times": {"this_property": ["Our DFT code, r²SCAN single point with density of states (12 atoms, 100 k-points, 900-point k-mesh for the density of states): 28 s on 16 vCPUs (Intel Xeon)."]}}